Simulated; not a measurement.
{"step": "CH3N* → CH2N* + H*", "face": "Pt(111)", "about": "Part of a network of reactions for the thermal atomic layer deposition of Pt on itself. The slab was cut from the crystal at rev-vdW-DF2's lattice (a = 3.954 Å), and is 6.8 Å thick, with its lowest 50% of atoms held. In rev-vdW-DF2's tests of this slab with Cl, CO and an adatom, a finer k-mesh than the energies' moved an energy of adsorption by up to 0.02 eV (1.5%), a wider cell (where the site was the same) by 0.03 eV (1.7%), and more held layers by 0.04 eV (2.7%), where the percentages are of those energies' mean size.", "method": "Plane-wave PAW DFT in our DFT code. rev-vdW-DF2 made the structures and vibrations, from starts that learned potentials proposed, and r²SCAN+rVV10, optB88-vdW and RPBE are single points on those structures. optB88-vdW is close kin to rev-vdW-DF2, so their agreement shows little, and RPBE has no dispersion, so it binds large fragments too weakly. A star marks what is adsorbed. Each fragment is alone in its cell on a clean face, where a film that grows is crowded and rough. Energies are electronic, with no zero-point energy unless they say so. The slab is Pt76, with its lowest 38 atoms held, in a cell of 1.29 nm² by 22.5 Å, with a dipole correction. Its k-mesh is 2×2 shifted for structures and 3×3 shifted for energies, which are extrapolated from a Gaussian smearing of 0.2 eV. Each energy had a search for lower electronic states. rev-vdW-DF2's also tested for a magnet, and the other methods have spin only where it found one. Wavenumbers are with the slab held still, so by the reduced mass the stretch of a bond to one of its atoms is too low, by up to about half where that atom is much the lighter. Reactants and products are each at their lowest found, and apart, from runs that aren't among those timed here. Atoms count as bonded within 1.22 times the sum of their covalent radii plus 0.1 Å, and hollows of different stacking aren't told apart.", "search": "The learned potential PET-MAD began 18 scans and 40 guesses with the bonds half made, and refined the lowest, which it also tried at 24 other places. Another learned potential climbed from 32 copies of the lowest tops. DFT tried 2 of the lowest paths, and a lower one may exist. Moves between sites and conformers are taken to be faster than the step. One calculator jumped between all these structures, which is the likely cause of any warning on its trajectory's energy.", "known_errors": ["Against 15 barriers of small molecules on Ru, Rh, Ir and NiAl, derived from measurements (three are those of functionals that match molecular beams, one of them RPBE), the mean absolute error was 0.41 eV (46% of the mean size) in rev-vdW-DF2, 0.50 (55%) in r²SCAN+rVV10, 0.35 (39%) in optB88-vdW and 0.16 (18%) in RPBE. On average rev-vdW-DF2 put the 7 from the gas 0.56 eV (77%) too low, the 5 splittings on the surface 0.29 eV (31%) too low and the 3 recombinations 0.28 eV (22%) too high. In rev-vdW-DF2, 29 differences between them of over 0.2 eV (0.87 on average) were 58% off, and 86% had the right sign. So rev-vdW-DF2 missed our pass mark (0.2 eV and 25%, with differences under 50% off and 85% right in sign). RPBE met it. Trends between faces are barely tested. No measured case had a halogen, a precursor or a large ligand, or was on Mo or a silicide.", "A random 162 steps were searched again on PET-MAD alone, about three times as hard and from another seed. In rev-vdW-DF2 its top was over 0.1 eV lower (about 14% of a typical barrier) in 24, and that much higher in 11. Only 10 of the lower ones were converged saddles that lead to the products, and those were at most 0.5 eV lower.", "As a test of the program alone, VASP made r²SCAN+rVV10 single points on the same structures for 1099 steps of smaller fragments without spin. Its barriers differed from our DFT code's by a mean 0.004 eV (0.6% of their mean size), and by at most 0.03."], "outcome": "The top is a saddle that was converged on DFT's forces, with a negative curvature along its mode. DFT relaxations from its two sides gave the structures before and after it. Those could stop at 0.05 eV/Å, so either may be a shelf and no true minimum.", "top_above_the_reactants_eV": {"rev-vdW-DF2": 1.18, "r²SCAN+rVV10": 1.07, "optB88-vdW": 1.28, "RPBE": 1.37, "range": "0.30 eV, 24% of their mean size (0.21 eV without RPBE)"}, "reaction_energy_eV": {"rev-vdW-DF2": 0.22, "r²SCAN+rVV10": 0.05, "optB88-vdW": 0.35, "RPBE": 0.44, "range": "0.39 eV, 147% of their mean size (0.30 eV without RPBE)", "signs": "agree"}, "rates": {"about": "By transition-state theory, at kT/h over the highest in free energy of the top and the two sides, with no tunnelling, diffusion or count of equivalent paths. Where two fragments meet, a constant is per site, and is to be multiplied by both coverages. The adsorbate's atoms vibrate harmonically on a rigid slab, with imaginary modes and those under 50 cm⁻¹ raised to that, which understates the entropy of what is loosely bound.", "°C": [200, 300, 400], "forward": {"rev-vdW-DF2_zero_point_change_to_the_top_eV": -0.16, "rev-vdW-DF2_prefactor_over_the_top_at_300_°C_per_s": "6.8e+12", "log10_rate_constant_per_s": {"rev-vdW-DF2": [1.9, 3.9, 5.3], "r²SCAN+rVV10": [3.0, 4.8, 6.0], "optB88-vdW": [0.8, 3.0, 4.5], "RPBE": [-0.1, 2.2, 3.8], "range": [3.1, 2.6, 2.2], "range_without_RPBE": [2.2, 1.8, 1.5]}}, "backward": {"rev-vdW-DF2_zero_point_change_to_the_top_eV": 0.01, "rev-vdW-DF2_prefactor_over_the_top_at_300_°C_per_s": "1.4e+13", "log10_rate_constant_per_s": {"rev-vdW-DF2": [2.9, 4.7, 6.0], "r²SCAN+rVV10": [2.1, 4.0, 5.4], "optB88-vdW": [3.1, 4.9, 6.1], "RPBE": [3.1, 4.9, 6.2], "range": [1.0, 0.9, 0.8], "range_without_RPBE": [1.0, 0.9, 0.7]}}}, "in_rev-vdW-DF2": {"apart": {"CH3N*": "N to 3 Pt", "CH2N*": "C to 1 Pt; N to 3 Pt", "H*": "H to 3 Pt"}, "along_the_path": {"before": {"eV_against_the_top_on_the_structures_mesh": -1.08, "parting_C1–H3_Å": 1.1, "bonded": "N to 3 Pt"}, "top": {"eV_against_the_top_on_the_structures_mesh": 0.0, "parting_C1–H3_Å": 1.52, "bonded": "C to 1 Pt; H to 1 Pt; N to 3 Pt"}, "after": {"eV_against_the_top_on_the_structures_mesh": -0.89, "parting_C1–H3_Å": 4.15, "bonded": "C to 1 Pt; H to 3 Pt; N to 3 Pt"}}, "at_the_top": {"bonds_to_the_slab_Å": {"C1–Pt(s)": [2.32], "H3–Pt(s)": [1.65], "N5–Pt(s)": [1.99, 1.99, 2.21]}, "own_bonds_Å": {"C1–H2": 1.1, "C1–H4": 1.1, "C1–N5": 1.38}, "bader_charge_e": -0.23, "bader_charges_e": {"C1": 0.4, "H2": 0.1, "H3": 0.05, "H4": 0.1, "N5": -0.89}, "work_function_eV": {"clean": 5.95, "with_it": 5.25}, "d_band_centre_of_the_bonded_atoms_when_clean_eV": -2.18, "largest_move_of_a_slab_atom_Å": 0.28, "wavenumbers_cm-1": "793i 205 220 299 321 389 521 874 1095 1124 1190 1411 1879 2980 3081", "structure_Å": "C1 0.00 0.00 2.17; H2 -0.79 -0.51 2.74; H3 -0.87 1.18 1.76; H4 0.72 0.60 2.74; N5 0.51 -0.69 1.10; Pt(s) -0.68 0.92 0.15; Pt(s) -0.29 -2.20 0.08; Pt(s) 2.19 -0.36 0.07"}}, "run_times": ["a search for a fragment's poses with the learned potential PET-MAD (81 atoms): 240 s on 16 vCPUs (AMD EPYC).", "a search for a step's saddles with the learned potential PET-MAD (81 atoms): 785 s on 16 vCPUs (AMD EPYC).", "rev-vdW-DF2 search for a saddle and its ends in our DFT code, with the learned potential PET-MAD choosing the steps (81 atoms): 1,058 s on 16 vCPUs (AMD EPYC).", "rev-vdW-DF2 relaxation of a slab in our DFT code (76 atoms): 85 s on 16 vCPUs (Intel Xeon).", "rev-vdW-DF2 single point on a slab in our DFT code, with a search for lower electronic states, 3 runs (76 to 81 atoms): 46 to 1,170 s each on 16 vCPUs (AMD EPYC, Intel Xeon).", "r²SCAN+rVV10 single point on a slab in our DFT code, with a search for lower electronic states, 2 runs (76 to 81 atoms): 208 to 273 s each on 16 vCPUs (AMD EPYC).", "optB88-vdW single point on a slab in our DFT code, with a search for lower electronic states, 2 runs (76 to 81 atoms): 71 to 97 s each on 16 vCPUs (AMD EPYC).", "RPBE single point on a slab in our DFT code, with a search for lower electronic states, 2 runs (76 to 81 atoms): 78 to 144 s each on 16 vCPUs (AMD EPYC, Intel Xeon).", "searches for saddles and their ends with a learned potential, and not DFT (81 atoms): 23 s on one shared H100.", "rev-vdW-DF2 force constants of an adsorbate by finite differences in our DFT code (81 atoms): 724 s on 16 vCPUs (AMD EPYC)."]}